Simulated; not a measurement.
{"material": "Er on ZnSe(110)", "family": "semiconductors under one contact", "design": {"semiconductor": "ZnSe", "face": "(110)", "contact": "Er"}, "name": "Er on ZnSe(110)", "semiconductor": "ZnSe", "semiconductor_face": "(110)", "contact": "Er", "contact_structure": "hcp", "contact_space_group": "P6_3/mmc", "spin": "none, so any magnetic order is left out", "terminating_element": null, "segregated_element": null, "method": "Periodic cells of alternating semiconductor and contact, each with two interfaces and its own orientation of the contact, which takes the strain. The learned potential PET-MAD chose each cell's endings and arrangement. Our DFT code then relaxed all but the semiconductor's middle in r²SCAN (PAW, 480 eV). A barrier joins r²SCAN's Fermi level to the bulk's HSE06 band edges through the electrostatic potential in that middle, with spin–orbit coupling in the valence edge. It and the interface energy are means of the cell's two interfaces. The interface energy is against the bulk semiconductor and the strained contact, whose strain energy is the learned potential's, at the chemical potentials given, which are in the middle of any range that is left free, and against the pure element for any added atoms. That with no reservoir has each cell at the potentials that favour it least, of those that the two crystals allow. A relaxation has settled once its forces are under 0.12 eV/Å and the next step promises under 0.03 eV, or once they are under 0.35 eV/Å and two steps have gained under 0.03 eV.", "check_against_measurements": {"summary": "The calculated electron barriers were compared with 84 published values, for cleanly laid metals and a few silicides on 16 semiconductors, and their difference between two semiconductors under one contact was 0.42 eV off (root mean square), or 0.38 eV without two partly finished cases. Diamond, SiC, GaN and ZnO were then set aside, as their barriers had been 0.6 to 1.2 eV off in separate checks of changing the contact, and on the other eleven it was 0.30 eV off, against 0.58 eV for predicting none, with barriers that were 0.16 eV too low on average, and nearly 0.4 eV on ZnS, ZnTe and CdTe. The difference between two contacts on one III–V crystal was worse than predicting none, and so was that between two nitrides or other such compounds on Si or Ge. On Ge, counting a later comparison, six of the seven contacts that were calculated under 0.35 eV measure 0.49 to 0.60. The ordered alloys, InAs, GaSb, AlSb, AlP, BP, BAs, BeTe, CdSe, the polar faces of CdS, compound contacts on any of these but Si and Ge, hole barriers, interface energies and the effect of changing the face are unchecked.", "properties": {"electron barrier": {"bar": "missed, with an error in a change of 0.42 eV, against a bar of 0.40 and 1.50 for predicting no change, once two partly finished cases are counted", "least_change_taken_as_resolved": "0.45 eV"}}, "failed": {"a barrier's change between two contacts on one III–V crystal": "an error in a change of 0.22 eV, against a bar of 0.40 and 0.17 for predicting no change", "a barrier's change between two nitrides or other such compounds on Si or Ge": "an error in a change of 0.36 eV, against a bar of 0.40 and 0.26 for predicting no change"}}, "known_limit": "Where our DFT code holds a lanthanide's 4f shell in the core, it uses pslibrary's PAW files with an added f projector. That projector was set by agreement with VASP, so a repeat in VASP isn't wholly independent.", "notes": ["the 4f electrons of Er are held in the core, as for a trivalent atom", "every interface is clean and at 0 K; the search lets the outer 3 to 4 Å of each crystal mix, which for a reactive metal can take up most or all of the contact, as that may be only 11 Å thick", "the search is short and can miss the lowest arrangement, and the barriers have no image lowering or band bending", "the k-mesh is shifted to leave out the zone's centre, so states at a band's very edge aren't sampled; a negative barrier means that the Fermi level lies in the band, and its size is rough", "VASP supplied the band edges' small steps from the k-mesh to the true extrema, and the spin–orbit shift", "the learned potential was given Y in place of Er"], "caution": "Some of these results are doubtful; see the notes after them.", "electron_barrier_eV": 0.4, "hole_barrier_eV": 1.89, "hse06_band_gap_eV": 2.29, "interface_energy_J_per_m2": -4.44, "interface_energy_with_no_reservoir_J_per_m2": -3.54, "values_are": "means over the cells", "cells_without_a_result": 0, "barrier_standard_error_eV": 0.86, "barrier_standard_error_is": "from the difference between a cell's two interfaces", "chemical_potentials_against_the_elements_eV": {"Zn": -0.85, "Se": -0.85, "Er": 0.0}, "cells": [{"contact_face": "(10-11)", "contact_strains_percent": [5.7, -5.4], "area_angstrom2": 45.4, "formula": "Er20Se33Zn27", "electron_barrier_eV": 0.4, "hole_barrier_eV": 1.89, "interface_energy_J_per_m2": -4.44, "rough_electron_barriers_at_the_semiconductors_upper_and_lower_faces_from_the_field_in_its_middle_eV": [-0.46, 1.26], "k_mesh": [4, 4, 1], "largest_force_eV_per_angstrom": 0.092, "relaxation_settled": true, "thickest_mixed_layer_angstrom": 7.8, "contact_atoms": 20, "contact_atoms_over_3.6_angstrom_from_the_semiconductors": 0, "structure_from_the_learned_potential": {"lattice_angstrom": [[4.007, 5.667, 0.0], [-4.007, 5.667, 0.0], [-1.017, -1.062, 43.559]], "species": ["Se", "Er", "Se", "Er", "Se", "Er", "Er", "Se", "Se", "Se", "Er", "Er", "Er", "Se", "Zn", "Zn", "Se", "Zn", "Zn", "Zn", "Zn", "Se", "Se", "Se", "Se", "Zn", "Zn", "Se", "Se", "Zn", "Zn", "Se", "Se", "Zn", "Zn", "Se", "Se", "Zn", "Zn", "Se", "Se", "Zn", "Zn", "Se", "Se", "Zn", "Zn", "Se", "Se", "Zn", "Zn", "Se", "Se", "Zn", "Zn", "Zn", "Zn", "Se", "Se", "Se", "Se", "Er", "Er", "Er", "Se", "Se", "Se", "Zn", "Er", "Er", "Er", "Er", "Zn", "Zn", "Er", "Er", "Er", "Er", "Er", "Er"], "cartesian_positions_angstrom": [[0.819, -1.124, -23.715], [2.184, 4.318, -22.352], [-0.502, 4.72, -18.454], [-0.885, 2.312, -16.96], [0.164, 8.414, -17.599], [1.989, 4.513, -16.43], [-1.596, 6.489, -16.41], [3.08, 6.4, -14.654], [-0.43, 4.536, -14.658], [-1.144, 8.279, -14.259], [1.622, 8.519, -13.422], [1.934, 4.631, -12.446], [-1.224, 6.303, -12.233], [0.605, 10.448, -11.71], [1.679, 7.162, -10.836], [-0.522, 3.14, -11.007], [-2.115, 8.1, -10.392], [0.493, 5.294, -9.875], [3.159, 5.576, -9.622], [2.01, 8.063, -8.394], [-1.973, 8.624, -7.891], [0.12, 9.852, -7.929], [-0.11, 4.133, -7.884], [-2.004, 7.084, -6.011], [2.004, 7.084, -6.011], [0.0, 0.0, -6.011], [0.0, 5.667, -6.011], [0.0, 9.918, -4.007], [0.0, 4.25, -4.007], [-2.004, 8.501, -4.007], [-2.004, 2.834, -4.007], [-2.004, 7.084, -2.004], [2.004, 7.084, -2.004], [0.0, 0.0, -2.004], [0.0, 5.667, -2.004], [0.0, 9.918, 0.0], [0.0, 4.25, 0.0], [-2.004, 8.501, 0.0], [-2.004, 2.834, 0.0], [-2.004, 7.084, 2.004], [2.004, 7.084, 2.004], [0.0, 0.0, 2.004], [0.0, 5.667, 2.004], [0.0, 9.918, 4.007], [0.0, 4.25, 4.007], [2.004, 2.834, 4.007], [-2.004, 2.834, 4.007], [-2.004, 7.084, 6.011], [2.004, 7.084, 6.011], [0.0, 0.0, 6.011], [0.0, 5.667, 6.011], [0.011, 4.205, 7.992], [-0.006, 9.87, 7.998], [2.008, 8.475, 7.998], [-2.001, 8.448, 8.015], [0.044, 5.519, 9.961], [-0.041, 11.177, 9.976], [-2.007, 7.125, 10.127], [2.012, 7.168, 10.126], [-0.048, 4.629, 12.245], [0.081, 10.305, 12.255], [-0.007, 7.49, 12.292], [0.006, 1.824, 12.337], [2.0, 4.67, 14.255], [1.952, 7.531, 14.288], [-1.957, 7.464, 14.296], [0.095, 10.318, 16.166], [-0.17, 4.675, 16.269], [-0.024, 1.79, 16.283], [-0.079, 7.569, 16.639], [1.919, 4.827, 18.093], [-2.119, 4.643, 18.392], [2.921, 7.648, 19.103], [-2.482, 7.407, 18.715], [0.326, 5.565, 23.896], [3.496, 5.917, 21.296], [-0.186, 6.436, 20.653], [-3.348, 7.398, 24.197], [-0.634, 9.784, 24.445], [1.954, 9.061, 22.067]]}, "structure_relaxed_in_r2scan": {"lattice_angstrom": [[4.007, 5.667, 0.0], [-4.007, 5.667, 0.0], [-1.108, -0.373, 43.21]], "species": ["Se", "Er", "Se", "Er", "Se", "Er", "Er", "Se", "Se", "Se", "Er", "Er", "Er", "Se", "Zn", "Zn", "Se", "Zn", "Zn", "Zn", "Zn", "Se", "Se", "Se", "Se", "Zn", "Zn", "Se", "Se", "Zn", "Zn", "Se", "Se", "Zn", "Zn", "Se", "Se", "Zn", "Zn", "Se", "Se", "Zn", "Zn", "Se", "Se", "Zn", "Zn", "Se", "Se", "Zn", "Zn", "Se", "Se", "Zn", "Zn", "Zn", "Zn", "Se", "Se", "Se", "Se", "Er", "Er", "Er", "Se", "Se", "Se", "Zn", "Er", "Er", "Er", "Er", "Zn", "Zn", "Er", "Er", "Er", "Er", "Er", "Er"], "cartesian_positions_angstrom": [[0.858, -1.311, -23.075], [2.121, 4.206, -22.159], [-0.454, 4.676, -18.209], [-0.944, 2.21, -16.987], [0.159, 8.294, -17.619], [1.956, 4.449, -16.343], [-1.586, 6.51, -16.309], [3.062, 6.398, -14.675], [-0.36, 4.559, -14.569], [-1.034, 8.266, -14.185], [1.722, 8.505, -13.348], [1.994, 4.624, -12.399], [-1.099, 6.297, -12.134], [0.69, 10.516, -11.874], [1.678, 7.134, -10.816], [-0.54, 3.144, -10.915], [-2.123, 8.09, -10.417], [0.533, 5.288, -9.848], [3.201, 5.428, -9.815], [1.864, 8.109, -8.477], [-1.983, 8.633, -7.905], [0.094, 9.897, -7.944], [-0.125, 4.113, -7.868], [-2.004, 7.084, -6.011], [2.004, 7.084, -6.011], [0.0, 0.0, -6.011], [0.0, 5.667, -6.011], [0.0, 9.918, -4.007], [0.0, 4.25, -4.007], [-2.004, 8.501, -4.007], [-2.004, 2.834, -4.007], [-2.004, 7.084, -2.004], [2.004, 7.084, -2.004], [0.0, 0.0, -2.004], [0.0, 5.667, -2.004], [0.0, 9.918, 0.0], [0.0, 4.25, 0.0], [-2.004, 8.501, 0.0], [-2.004, 2.834, 0.0], [-2.004, 7.084, 2.004], [2.004, 7.084, 2.004], [0.0, 0.0, 2.004], [0.0, 5.667, 2.004], [0.0, 9.918, 4.007], [0.0, 4.25, 4.007], [2.004, 2.834, 4.007], [-2.004, 2.834, 4.007], [-2.004, 7.084, 6.011], [2.004, 7.084, 6.011], [0.0, 0.0, 6.011], [0.0, 5.667, 6.011], [0.038, 4.183, 7.989], [0.019, 9.849, 7.991], [2.033, 8.44, 8.051], [-1.975, 8.402, 8.076], [0.103, 5.456, 9.998], [-0.006, 11.124, 9.998], [-1.946, 7.045, 10.137], [2.069, 7.11, 10.133], [0.041, 4.54, 12.254], [0.08, 10.208, 12.249], [0.083, 7.399, 12.312], [0.089, 1.735, 12.318], [2.066, 4.54, 14.3], [2.086, 7.4, 14.234], [-1.878, 7.34, 14.244], [0.162, 10.137, 16.195], [-0.231, 4.459, 16.253], [0.1, 1.589, 16.204], [0.157, 7.347, 16.367], [1.912, 4.557, 17.97], [-2.115, 4.523, 18.44], [2.409, 7.423, 18.586], [-2.918, 7.441, 18.869], [0.224, 6.015, 23.559], [3.381, 6.497, 21.143], [-0.251, 6.912, 20.016], [-3.456, 8.062, 24.012], [-0.7, 10.416, 24.284], [1.796, 9.353, 22.118]]}}], "notes_on_the_results": {"notes": ["in cell 1 the two interfaces together are rich in the semiconductor's anions, as the search could choose among a face's endings and add atoms; a real contact with fewer to draw on could have another barrier", "in cell 1 none of the contact's atoms is clear of the semiconductor's, so the Fermi level is the reacted layer's, which needn't be a metal", "at electron barriers under 0.22 eV the Fermi level is inside r²SCAN's own conduction band, whose electrons may hold the barrier up", "in its cell the two crystals have mixed, so the interface isn't abrupt: the barrier there is that of the mixed layer found, and not of the contact's own crystal and face, and the interface energy includes the heat of that reaction, as far as this thin cell and short search let it go", "the search could add or remove atoms at the chemical potentials given, as if from a reservoir, and the interface energy includes what that gained; had the two crystals been their only source, with pure elements left over, the same cells would give −3.54 J/m², or less if those elements reacted in turn", "in cell 1 the thin contact has sheared, changed its structure or lost its order, as most atoms in its middle have left its crystal's sites, and the interface energy includes what that gained", "the learned potential has this contact's own cell up to 4% from r²SCAN's, so its choice of cells, and the strain energy that the interface energy rests on, are less sure", "the calculated gap is 0.2 to 0.4 eV narrower than the measured one"]}, "run_times": ["structure search with the learned potential PET-MAD, 3 runs (80 to 195 atoms): 331 to 928 s each on 16 vCPUs (AMD EPYC, Intel Xeon).", "r²SCAN relaxation in our DFT code (80 atoms): 290 s on 16 vCPUs (Intel Xeon).", "r²SCAN single point in our DFT code (80 atoms): 381 s on 16 vCPUs (AMD EPYC)."]}